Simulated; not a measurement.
{"formula": "BaMg2Au2Sn2", "space_group": "R-3m", "property": "band gap", "method": {"name": "HSE06, without phonons or spin–orbit coupling", "program": "dft", "known_error": "In our tests HSE06 closed several narrow gaps, of up to 0.3 eV, and an optical one of 0.75 eV. A zero can also be false where the real crystal has a lower symmetry."}, "structure": {"cell": {"a": 4.681, "c": 27.774}, "sites": [["Ba", "3a", 0, 0, 0], ["Mg", "6c", 0, 0, 0.1386], ["Au", "6c", 0, 0, 0.4419], ["Sn", "6c", 0, 0, 0.2497]], "relaxed_in": "r²SCAN", "starting_structure": "a calculated one from the Alexandria database"}, "values": {"band_gap_eV": 0.0, "band_gap_with_spin_orbit_eV": null}, "ground_state": {"method": "r²SCAN", "program": "dft", "energy_above_hull_meV_per_atom": 52, "band_gap_eV": 0.0, "band_gap_with_spin_orbit_eV": 0.0, "magnetic_order": "none"}, "notes_on_the_results": {"notes": ["HSE06 with spin–orbit coupling wasn't run, since so plain a metal would have no gap with it either."]}, "run_times": {"this_property": ["HSE06 single point with band energies (7 atoms, 100 k-points, bands at 3 k-points): 26 s on 16 vCPUs (AMD EPYC)."]}}